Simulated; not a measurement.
{"formula": "BiInS3", "space_group": "Ama2", "property": "electronic permittivity and Born charges", "method": {"name": "HSE06 perturbation theory, with the ions held, on the structure from r²SCAN+rVV10", "program": "dft", "known_error": "In our tests of HSE06 on 19 crystals without moments, the electronic permittivity was typically 2% from the measured one, and at worst 35% too low."}, "notes": ["The indices and the reflectance, at normal incidence, hold well below the gap and above the vibrations, and the polarisability is by Clausius and Mossotti's relation. A single permittivity is a mean over directions, and the single index and the reflectance follow from the mean electronic permittivity. The principal indices are listed lowest first, and the birefringence is their spread.", "Tensors have x along a and y in the plane of a and b, and a Born tensor is that of the atom at its site's listed position, with a row for each direction of the field. An element's sites are numbered in the structure's order.", "The structure's stability wasn't tested in HSE06.", "The values leave out spin–orbit coupling."], "caution": "Some of these results are doubtful; see the notes after them.", "values": {"electronic_permittivity": 7.73, "refractive_index": 2.78, "principal_refractive_indices": [2.458, 2.861, 2.995], "birefringence": 0.537, "reflectance_below_the_gap": 0.222, "electronic_polarisability_Å3_per_formula_unit": 20.8, "electronic_permittivity_tensor": [[8.97, 0, 0], [0, 6.04, 0], [0, 0, 8.18]], "born_charges_e": [{"site": "Bi", "mean": 4.14, "tensor": [[5.13, 0, 0], [0, 2.42, -0.27], [0, -0.26, 4.87]]}, {"site": "In", "mean": 3.32, "tensor": [[4.19, 0, 0], [0, 1.82, -0.38], [0, -0.55, 3.95]]}, {"site": "S1", "mean": -2.16, "tensor": [[-2.0, 0, 0], [0, -0.97, 0.28], [0, 0.35, -3.51]]}, {"site": "S2", "mean": -2.93, "tensor": [[-3.64, 0, 0], [0, -2.27, 0.3], [0, 0.91, -2.87]]}, {"site": "S3", "mean": -2.37, "tensor": [[-3.67, 0, 0], [0, -1.01, 0.35], [0, 0.33, -2.44]]}]}, "structure": {"cell": {"a": 3.812, "b": 19.267, "c": 6.848}, "sites": [["Bi", "4b", 0.25, 0.1553, 0], ["In", "4b", 0.25, 0.3554, 0.0147], ["S", "4b", 0.25, 0.0829, 0.3372], ["S", "4b", 0.25, 0.2345, 0.6322], ["S", "4b", 0.25, 0.4224, 0.3378]], "relaxed_in": "r²SCAN+rVV10", "starting_structure": "a calculated one from the Alexandria database"}, "ground_state": {"method": "r²SCAN+rVV10", "program": "dft", "energy_above_hull_meV_per_atom": 69, "magnetic_order": "none"}, "notes_on_the_results": {"notes": ["Light that passes straight through the layers has indices of 2.861 and 2.995, which differ by 0.134.", "Where the gap without exact exchange is narrow or closed, as it is here, HSE06's electronic permittivity can be far off. In our test on PbS, as HSE06 relaxed it, it was 24% too low.", "The remaining notes are on the crystal's structure and ground state.", "In a separate calculation of its elastic constants at 0 K, a strain lowered the structure's energy, so it came out mechanically unstable. These values are for it undistorted.", "The crystal lies 69 meV per atom above another structure of this formula, one built by analogy with a form of InSbS₃, in space group Pnma.", "Spin–orbit coupling narrows the gap in r²SCAN+rVV10 little, if at all. In our tests on such compounds of Pb, Bi or Po, that gap was typically 20 to 30% narrower than HSE06's, which may itself be too wide."]}, "run_times": {"this_property": ["HSE06 single point (10 atoms, 18 k-points): 12 s on 16 vCPUs (AMD EPYC).", "HSE06 DFPT permittivity and Born charges with their ground state (10 atoms, 18 k-points, further k-points of its own for the field's response): 3.1 min on 16 vCPUs (AMD EPYC).", "Together these used 54 vCPU-minutes."]}}